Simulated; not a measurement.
{"formula": "UIrB3", "space_group": "P6_3/mmc", "property": "optical response and colour of a metal", "method": {"name": "r²SCAN", "program": "dft", "known_error": "In our tests on 21 metals, its reflectance near 633 nm missed the measured one by 4 percentage points in the median, but by 19 to 28 in copper, TiN and AuAl₂, and in an earlier test by 38 in VN."}, "notes": ["The spectrum is that of independent particles, without local fields or spin–orbit coupling. The free electrons' damping isn't calculated, but taken as 0.1 eV. The transitions between bands are smeared by 0.1 eV, and their lifetimes, which would smooth peaks and dips, are left out.", "A reflectance is a flat surface's at normal incidence, and the colour is that of its mirror reflection in daylight. They and ε are means over polarisations. The film is free-standing and has that mean ε, and the sunlight is AM1.5G. The sphere is far smaller than the wavelength, and a value for a range is a mean over photon energy.", "These are the figures of the magnetic order that is given, and can change much with that order. The plasma energy and colour can be far off if the moments are false. Correlation, which makes the electrons of a narrow f band heavier, is left out, so the real plasma energies are probably lower. r²SCAN misplaces the f levels of uranium, so the transitions from or to them are unreliable.", "The lowest plasmon is taken as the first energy at which ε₁ rises through zero with an ε₂ under 2, or under 5 if that zero is sharp. The strongest peak of energy loss can lie far higher. Over 8 eV ε₁ often grazes zero, so the plasmon can be many eV wide, and another zero could have counted. Its energy hasn't been tested against measurement.", "The remaining notes are on the crystal's structure and ground state.", "A partly filled 5f shell has several states in r²SCAN, and a calculation can end in one that is up to 0.1 eV per atom above the lowest, with another gap and another ranking of the magnetic orders. In our tests, r²SCAN's volumes for metals with moments on uranium ran from 4% too small to 7% too large.", "DFT can miss strong correlation in the 5f bands of uranium, so the real states at the Fermi level may be quite different.", "r²SCAN can give a metal moments that are too large, or that the real one lacks, and can choose the wrong order."], "caution": "The crystal's structure or ground state is in some doubt; see the notes after the results.", "structure": {"cell": {"a": 5.028, "c": 5.241}, "sites": [["U", "2c", "1/3", "2/3", 0.25], ["Ir", "2a", 0, 0, 0], ["B", "6h", 0.782, 0.564, 0.25]], "relaxed_in": "r²SCAN", "starting_structure": "a guess, made by putting other elements into another crystal's structure, and relaxing or resizing it with learned potentials"}, "values": {"unscreened_plasma_energy_of_free_electrons_eV": 3.08, "least_unscreened_plasma_energy_over_polarisations_eV": 2.9, "polarisation_of_plasmon_and_onset": "none, as they are those of the mean ε", "lowest_plasmon_eV": 19.43, "interband_onset_eV": null, "reflectance_percent": {"450 nm": 49, "550 nm": 51, "633 nm": 51, "650 nm": 52}, "permittivity_at_633_nm": {"ε1": 9.0, "ε2": 22}, "interband_ε2": {"0.5 eV": 34, "0.75 eV": 25, "1 eV": 20, "1.25 eV": 20, "1.5 eV": 20, "2 eV": 22, "3 eV": 18, "5 eV": 9.8}, "colour_CIELAB": {"L*": 77, "a*": 0, "b*": 1, "C*": 1}, "sunlight_absorbed_by_an_opaque_piece_percent": 49, "daylight_through_a_10_nm_film_percent": 20, "width_of_hyperbolic_range_eV": 0.0, "absorption_of_a_small_sphere_in_water_um2_per_um3": {"400 to 700 nm": 11, "700 to 1350 nm": 3.9}, "mean_interband_ε2_from_800_to_2500_nm": 23}, "ground_state": {"method": "r²SCAN", "program": "dft", "energy_above_hull_meV_per_atom": 9, "magnetic_order": "ferromagnetic"}, "notes_on_the_results": {"notes": ["The free electrons' plasma energy is 3.08 eV (3.2 across c and 2.9 along c). The mean ε₁ first rises through zero at 0.66 eV, but with an ε₂ of 32 that is too damped to count as a plasmon. The lowest zero that is sharp, or has little loss, is the plasmon at 19.43 eV.", "Up to 8 eV, the mean ε₂ of the transitions between bands has a local peak of 25 at 1.8 eV. It is already over 1 at 0.3 eV, the lowest energy that is looked at, so no onset is given. A clear window, in which it stays under 1 just above the plasmon, is looked for only where the plasmon lies under 5 eV.", "The absorption of a small sphere of it in water has no strong, clear peak between 0.5 and 5 eV, but rises to 40 μm² per μm³ by 5 eV. The sphere's plasmon needs ε₁ near −3.5 and a small ε₂.", "From 0.47 eV to 0.71 eV, ε₁ is negative for one polarisation and positive for another, and that is the widest of several such stretches. But to count as hyperbolic it has to be larger in size than ε₂ in both, and no such range is 0.05 eV wide. Within that stretch it comes nearest at 0.63 eV, where ε is −3.2 + 32i across c and 4.0 + 38i along c.", "The remaining notes are on the crystal's structure and ground state.", "The ground state's moments on uranium are the spins alone, without the orbital moments that spin–orbit coupling brings. The real moments on uranium, and their order, may be quite different, and in many such metals they vanish.", "Spin–orbit coupling takes the ground state's density of states at the Fermi level from 0.54 to 0.69 per eV per atom. So large a change may come from a sharp peak, and is then unreliable."]}, "run_times": {"this_property": ["r²SCAN single point with independent-particle optics (10 atoms, 10×10×10 k-mesh, 72 empty bands, k·p interpolation between the k-points, spin-polarised): 58 min on 4 vCPUs (Intel Xeon)."]}}